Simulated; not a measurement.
{"formula": "Ca2YMn3O9", "space_group": "Pnma", "property": "relaxed structure and formation energy", "method": {"name": "r²SCAN+U (U = 1.7 eV on Mn)", "program": "dft", "known_error": "On oxides and halides with a U in our tests, it missed measured formation enthalpies by 0.03 eV per atom and volumes by 1% on average. Its competing phases and elements may have used any of our builds. Put on one zero, their energies agreed within 0.13 meV per atom in nine of ten, but about one magnetic run in fifty ended in another state."}, "notes": ["A learned potential took the relaxation's first steps, and DFT finished it. No distortion of lower symmetry was looked for, except any that an order of spins or orbitals brings, so the crystal may be unstable against one.", "The hull is built from a list of measured and predicted phases of these elements, in the same method. Most of those were relaxed by a learned potential and then loosely by DFT, which in a few left the potential's cell as it was.", "The energies of the metals with a U, and of O₂, F₂ and Cl₂, each have a shift that is fitted to measured formation enthalpies.", "The states at the Fermi level are averaged over about 0.1 eV.", "A label such as Ca1 counts that element's sites, in the structure's order.", "The formation energy is relative to fcc Ca, hcp Y (ferromagnetic in r²SCAN, unlike the real metal; the moments lower that metal by about 40 meV per Y atom), Mn's fitted energy and O₂'s fitted energy.", "Our list of phases has no other structure of this formula, so none was compared.", "The relaxed crystal is itself among the listed phases, one from the Materials Project.", "r²SCAN+U can choose the wrong magnetic order, or give one to a crystal that really has none."], "caution": "Some of these results are doubtful; see the notes after them.", "values": {"formation_energy_eV_per_atom": -2.729, "energy_above_hull_meV_per_atom": 0, "band_gap_eV": 0.0, "states_at_fermi_level_per_eV_per_atom": 0.13, "unenhanced_sommerfeld_coefficient_mJ_per_K2_per_mol_of_atoms": 0.31, "density_g_per_cm3": 4.96, "volume_Å3_per_atom": 10.66, "magnetic_order": "ferromagnetic", "kind_of_order_is_decided_in_this_method": false, "net_moment_μB_per_formula_unit": 10.0, "dimensions_of_bonding": 3, "is_polar": false, "nearest_neighbours_Å": {"Mn–O": 1.91, "Y–O": 2.27, "Ca–O": 2.31}, "neighbours": {"Ca1 and Ca2": "8 O at 2.31 to 2.69 Å [more O from 3.02 Å]", "Y": "8 O at 2.27 to 2.53 Å [2 more O at 3.08 to 3.14 Å]", "Mn1 and Mn2": "6 O at 1.91 to 1.96 Å [MnO₆ octahedron, angles 86 to 93°]", "O1": "2 Mn at 1.91 Å (154° apart) and 2 Ca at 2.31 and 2.38 Å", "O2 and O3": "2 Mn at 1.92 to 1.94 Å (151 to 154° apart), 1 Y at 2.27 to 2.34 Å and 1 Ca at 2.32 to 2.38 Å", "O4": "2 Mn at 1.94 Å (153° apart), 2 Ca at 2.35 and 2.69 Å and 1 Y at 2.44 Å", "O5 and O6": "2 Mn at 1.92 to 1.96 Å (150 to 156° apart), 2 Ca at 2.34 to 2.62 Å and 1 Y at 2.30 to 2.53 Å"}, "shortest_distances_of_other_pairs_Å": {"Y–Mn": 3.04, "Ca–Mn": 3.07, "Ca–Ca": 3.66, "Ca–Y": 3.69, "Mn–Mn": 3.72}, "lowest_mixture_of_other_formulas": [{"formula": "Ca3YMn4O12", "space_group": "Pm", "share_of_atoms": 0.667, "formation_energy_eV_per_atom": -2.684, "structure_is_by_analogy": true}, {"formula": "CaYMn2O6", "space_group": "Pmc2_1", "share_of_atoms": 0.333, "formation_energy_eV_per_atom": -2.81, "structure_is_by_analogy": true}], "energy_above_that_mixture_meV_per_atom": -3}, "structure": {"cell": {"a": 16.201, "b": 7.474, "c": 5.282}, "sites": [["Ca", "4c", 0.0165, 0.25, 0.489], ["Ca", "4c", 0.1812, 0.25, 0.0139], ["Y", "4c", 0.3518, 0.25, 0.4929], ["Mn", "4a", 0, 0, 0], ["Mn", "8d", 0.1673, 0.0012, 0.5028], ["O", "4c", 0.1601, 0.25, 0.5817], ["O", "4c", 0.3248, 0.25, 0.915], ["O", "4c", 0.4937, 0.25, 0.5781], ["O", "8d", 0.0723, 0.5485, 0.7149], ["O", "8d", 0.0986, 0.0328, 0.2095], ["O", "8d", 0.2346, 0.5457, 0.8035]], "relaxed_in": "r²SCAN+U (U = 1.7 eV on Mn)", "before_relaxation": {"source": "a calculated one from the Materials Project", "space_group": "Pnma", "cell": {"a": 16.459, "b": 7.622, "c": 5.349}, "sites": [["Ca", "4c", 0.0179, 0.25, 0.4885], ["Ca", "4c", 0.1832, 0.25, 0.0106], ["Y", "4c", 0.3532, 0.25, 0.4864], ["Mn", "4a", 0, 0, 0], ["Mn", "8d", 0.1674, 0.0013, 0.4994], ["O", "4c", 0.1589, 0.25, 0.5796], ["O", "4c", 0.3247, 0.25, 0.9071], ["O", "4c", 0.492, 0.25, 0.5807], ["O", "8d", 0.0708, 0.5506, 0.7082], ["O", "8d", 0.0997, 0.0348, 0.1987], ["O", "8d", 0.2335, 0.5478, 0.8003]]}}, "notes_on_the_results": {"notes": ["Through its 8 O, Ca1 shares faces with 2 Mn, edges with 3 Ca, 1 Y and 4 Mn, and corners with 1 Ca, 5 Y and 2 Mn. Through its 8 O, Ca2 shares faces with 2 Mn, edges with 1 Ca, 3 Y and 4 Mn, and corners with 5 Ca, 1 Y and 2 Mn. Through its 8 O, Y shares faces with 2 Mn, edges with 4 Ca and 4 Mn, and corners with 6 Ca and 2 Mn. Through its 6 O, Mn1 shares faces with 2 Y, edges with 4 Ca, and corners with 2 Ca and 6 Mn (Mn–O–Mn 153 to 156°). Through its 6 O, Mn2 shares faces with 2 Ca, edges with 2 Ca and 2 Y, and corners with 1 Ca, 1 Y and 6 Mn (Mn–O–Mn 150 to 156°).", "The magnetic order is undecided, since the lowest states are too close to rank with confidence.", "Occupations of the d shells' natural orbitals, out of 1 for each spin, with U = 1.7 eV on Mn: Mn1, majority 0.99 × 3, 0.65, 0.57 and minority 0.26, 0.24, 0.12, 0.10 × 2; Mn2, majority 1.00, 0.99 × 2, 0.60, 0.57 and minority 0.26 × 2, 0.12, 0.11, 0.10.", "The electrons with a U may settle in several states, and this is the lowest that a search found in this cell.", "Its Fermi level lies about 0.7 eV above a gap of about 0.7 eV, with 4 electrons between them for every 60 atoms.", "The crystal comes out as a metal with its U, which suits insulators: a U favours moments, and an order of charges or orbitals that would open a gap can be missed."]}, "run_times": {"relaxation_and_ground_state": ["The learned potential PET-OMat, first guess at the structure, which DFT may not use (60 atoms): 15 s on 4 vCPUs (AMD EPYC).", "r²SCAN+U single point, 12 runs (60 atoms, spin-polarised): from 23 s (8 k-points, light settings) to 2.5 min (18 k-points) on 4 vCPUs, summing to 14 min.", "r²SCAN+U single point, 22 runs (spin-polarised): from 23 s (60 atoms, 18 k-points) to 6.6 min (120 atoms, 24 k-points, light settings) on 16 vCPUs, summing to 32 min.", "r²SCAN+U single point (60 atoms, 140 k-points, spin-polarised): 6 s on one H100 GPU.", "r²SCAN+U search for the lowest filling of the orbitals, 3 runs (60 atoms, 6 k-points, spin-polarised, light settings): 54 s to 2.2 min each on 4 vCPUs (Intel Xeon), summing to 4.4 min.", "r²SCAN+U relaxation, 9 runs (spin-polarised): from 2.0 min (60 atoms, 32 k-points, 9 steps) to 7.0 min (120 atoms, 16 k-points, 9 steps) on 16 vCPUs, summing to 31 min.", "r²SCAN+U single point with band energies, 2 runs (60 atoms, 140 k-points, spin-polarised): 2.5 min (bands at 41 k-points) and 2.7 min (bands at 100 k-points) on 16 vCPUs (AMD EPYC).", "Together these used 20 vCPU-hours and 6 s of an H100."]}}